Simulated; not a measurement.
{"title": "The residual resistivity of Ru (hcp) with Hf on sites of Ru, 12.0 for each 100 of all its sites", "composition, at.%": {"Ru": 88.0, "Hf": 12.0}, "the perfect crystal": "Ru (hcp), P6_3/mmc (194)", "series": ["The residual resistivity of Ru (hcp) with Hf on sites of Ru", "The residual resistivity of Ru (hcp) with defects, about 12 for each 100 of all the crystal's sites", "The residual resistivity of metals with Hf on sites of the host, about 12 for each 100 of all the crystal's sites"], "method": "The Kubo–Greenwood formula, summed by our own script on the levels and velocities of plane-wave PAW DFT in VASP 6.6.1, in r²SCAN, PBEsol and LDA, all on structures that PBEsol relaxed at 400 eV on 2×2×2 k-points. Each method has one self-consistent run on each cell, on 8 other inequivalent k-points, at 400 eV, with a Gaussian smearing of 0.1 eV and the PBE PAW datasets Ru and Hf_pv. The runs have no spin, and no moments were tried. A periodic cell conducts perfectly by itself, so each one's conductivity, as a mean over directions, was summed with an added scattering rate η of 0.1 to 0.5 eV (a Lorentzian's half width), and fitted to 1/(ρ + aη) + cη. The result is the cells' mean ρ, and the extrapolation is our own. The atoms are at rest, so it leaves out phonons, as well as grain boundaries, surfaces, spin–orbit coupling and localisation beyond the cell.", "structures found by": "Three supercells of different shapes each had 192 Ru sites. In each, 23 random Ru atoms were replaced by Hf. Each cell was shaken and relaxed on the learned potential PET-MAD, and PBEsol then relaxed its atoms and its cell. The disorder is frozen in, and wasn't annealed. We didn't calculate whether the crystal would hold so much, or would hold it in this form, so a real film may instead have other defects, clusters or a second phase.", "our tests": "We compared about 680 of our results with about 3 defects for each 100 sites, in PBEsol, with the dilute limit by another method and program, which they needn't match exactly. In hosts with ample carriers, about 530 defects with no spin gave a median of 0.99 times that limit, with four fifths between 0.78 and 1.22 times, and all between 0.3 and 2.5. Another 70 weak scatterers, whose limit is under 5 µΩ·cm, gave 0.8 to 2.3 times, and 34 that were run with spin 0.2 to 1.9. In semimetals and other hosts with few carriers, 46 gave 0.1 to 3.3 times. That leaves out the cases that we call unresolved and ten whose guests lay in another place, and no larger amount was compared. The functionals share these errors, so their spread is no bound on them.", "lab check": "This method narrowly passed its lab check on crystals. r²SCAN (or PBEsol, for three with moments) was off by a factor of 1.32 on average, where our limit for passing is 1.35, against the measured residual resistivities of 21 crystals with 2 to 26% of vacancies or solutes. It gave 0.6 to 1.3 times the measured value, but 3.5 times for one nitride whose perfect crystal is unstable. It put in the right order all ten pairs that differ only in amount, and whose measured values differ by over 20%. None had interstitials or exchanged atoms, and none was of NiAl, TiN, Ru, Mo, Rh or Ir.", "results": {"r²SCAN": {"the residual resistivity, in µΩ·cm": 54.1, "the same from each cell alone, µΩ·cm": [59.0, 51.0, 52.2], "the same from η of 0.2 to 0.6 eV, µΩ·cm": 55.5, "the same for the perfect crystal, which should give zero, µΩ·cm": 0.3, "states at the Fermi level, per eV and atom": 0.8, "the perfect crystal's states there": 0.83}, "PBEsol": {"the residual resistivity, in µΩ·cm": 53.3, "the same from each cell alone, µΩ·cm": [57.6, 50.3, 51.9], "the same from η of 0.2 to 0.6 eV, µΩ·cm": 54.6, "the same for the perfect crystal, which should give zero, µΩ·cm": 0.3, "states at the Fermi level, per eV and atom": 0.85, "the perfect crystal's states there": 0.85}, "LDA": {"the residual resistivity, in µΩ·cm": 53.1, "the same from each cell alone, µΩ·cm": [57.5, 50.0, 51.7], "the same from η of 0.2 to 0.6 eV, µΩ·cm": 54.3, "the same for the perfect crystal, which should give zero, µΩ·cm": 0.3, "states at the Fermi level, per eV and atom": 0.85, "the perfect crystal's states there": 0.86}}, "the methods' range, as % of their mean": 2, "the resistivity over the number of defects for each 100 of all the sites, µΩ·cm": {"r²SCAN": 4.5, "PBEsol": 4.4, "LDA": 4.4}, "each element's rough share of the states at the Fermi level within the atoms' spheres, in r²SCAN, %": {"Ru": 94, "Hf": 6}, "the relaxed cells, in PBEsol": {"density, g/cm³": 13.1, "the perfect crystal's density, g/cm³": 12.7, "swelling over the perfect crystal with as many sites, % by volume (unsure by 0.5 points or more)": 5.8, "the largest principal strain of any cell against the perfect crystal, at equal volumes, % (unsure by up to 2 points)": 0.7, "rms move of the atoms from their sites, Å": 0.1, "shortest and typical distance from an atom of the first element to the nearest of the second, Å": {"Hf–Hf": [2.79, 2.89], "Hf–Ru": [2.56, 2.63], "Ru–Ru": [2.53, 2.6]}}, "the first cell": {"vectors, Å": [[5.46, -9.463, -8.701], [10.916, 0.006, 8.692], [-5.45, -9.434, 8.676]], "atoms, Å": [["Ru", 1.39, -15.04, 1.04], ["Ru", 2.73, -15.74, 3.14], ["Ru", 1.43, -13.45, 3.33], ["Ru", 0.02, -12.6, 5.4], ["Ru", 1.38, -13.36, 7.6], ["Ru", -1.36, -10.22, 5.43], ["Ru", -0.02, -11.01, 7.57], ["Ru", -2.71, -7.88, 5.42], ["Ru", -1.36, -8.67, 7.56], ["Ru", 2.77, -17.33, 0.96], ["Ru", 4.15, -18.14, 3.14], ["Ru", 5.47, -15.65, 7.66], ["Ru", 2.76, -12.67, 1.0], ["Ru", 4.05, -13.36, 3.14], ["Ru", 2.68, -12.61, 5.46], ["Ru", 4.1, -13.34, 7.67], ["Ru", 1.35, -10.15, 1.13], ["Ru", 2.65, -11.09, 3.24], ["Ru", 1.33, -10.21, 5.44], ["Ru", 2.71, -11.02, 7.65], ["Ru", 1.35, -10.3, 9.74], ["Ru", 2.85, -10.92, 11.84], ["Ru", 0.0, -7.88, 1.07], ["Ru", 1.28, -8.66, 3.27], ["Ru", -0.01, -7.87, 5.4], ["Ru", 1.34, -8.68, 7.54], ["Ru", -0.05, -7.87, 9.67], ["Ru", 1.29, -8.68, 11.81], ["Ru", -1.36, -5.52, 5.43], ["Ru", -0.01, -6.33, 7.58], ["Ru", 4.1, -14.99, 1.04], ["Ru", 5.51, -15.82, 3.16], ["Ru", 2.74, -12.61, -3.29], ["Ru", 4.08, -13.4, -1.12], ["Ru", 6.86, -14.97, 5.46], ["Ru", 8.2, -15.69, 7.73], ["Ru", 5.43, -12.67, 1.06], ["Ru", 6.87, -13.4, 3.23], ["Ru", 6.91, -13.4, 7.71], ["Ru", 5.5, -12.59, 9.78], ["Ru", 6.87, -13.35, 11.96], ["Ru", 4.12, -10.24, -3.28], ["Ru", 5.44, -11.14, -1.2], ["Ru", 5.49, -11.07, 3.21], ["Ru", 5.53, -10.99, 7.73], ["Ru", 4.12, -10.27, 9.73], ["Ru", 5.51, -10.99, 11.93], ["Ru", 2.69, -7.84, -3.29], ["Ru", 3.98, -8.63, -1.19], ["Ru", 2.67, -7.8, 1.04], ["Ru", 2.67, -7.82, 5.49], ["Ru", 4.04, -8.68, 7.63], ["Ru", 4.24, -8.7, 11.92], ["Ru", 9.6, -18.12, 7.58], ["Ru", 1.36, -5.52, 1.12], ["Ru", 2.63, -6.26, 3.24], ["Ru", 1.31, -5.53, 5.38], ["Ru", 2.64, -6.27, 7.55], ["Ru", 6.76, -14.98, 1.0], ["Ru", 8.15, -15.66, 3.17], ["Ru", -0.02, -3.13, 1.12], ["Ru", 1.34, -3.94, 3.19], ["Ru", 5.43, -12.64, -3.34], ["Ru", 6.76, -13.43, -1.21], ["Ru", 9.57, -14.99, 9.79], ["Ru", 0.0, -15.66, 3.24], ["Ru", 8.31, -12.46, 5.45], ["Ru", 9.57, -13.37, 7.69], ["Ru", 8.18, -12.56, 9.83], ["Ru", -1.38, -13.42, 3.3], ["Ru", 6.84, -10.21, 1.19], ["Ru", 8.12, -11.0, 3.34], ["Ru", 6.89, -10.16, 5.47], ["Ru", 8.14, -11.02, 7.66], ["Ru", 6.88, -10.22, 9.83], ["Ru", 8.23, -11.01, 11.93], ["Ru", 6.86, -10.24, 14.11], ["Ru", -2.69, -10.97, 7.53], ["Ru", 5.38, -7.83, -3.29], ["Ru", 5.45, -7.79, 1.11], ["Ru", 6.88, -8.67, 3.27], ["Ru", 5.49, -7.88, 5.48], ["Ru", 6.88, -8.69, 7.64], ["Ru", 5.59, -7.9, 9.82], ["Ru", 6.89, -8.66, 11.98], ["Ru", 5.57, -7.89, 14.13], ["Ru", -4.08, -8.66, 7.6], ["Ru", 4.08, -5.51, -3.23], ["Ru", 5.42, -6.23, -1.11], ["Ru", 4.04, -5.49, 1.0], ["Ru", 3.99, -5.52, 5.35], ["Ru", 4.11, -5.56, 9.8], ["Ru", 5.49, -6.32, 11.87], ["Ru", 10.95, -15.74, 7.62], ["Ru", -2.69, -12.55, 5.38], ["Ru", 4.12, -3.94, -1.13], ["Ru", 2.72, -3.14, 1.11], ["Ru", 3.99, -3.92, 3.21], ["Ru", 2.68, -3.17, 5.39], ["Ru", 3.99, -3.96, 7.47], ["Ru", 9.54, -13.42, 3.27], ["Ru", 1.37, -0.86, 0.98], ["Ru", 2.72, -1.62, 3.21], ["Ru", 6.8, -10.32, -3.37], ["Ru", 8.08, -11.06, -1.22], ["Ru", -0.03, -17.31, 1.0], ["Ru", 11.03, -12.64, 5.44], ["Ru", 1.43, -13.47, -1.13], ["Ru", 9.48, -10.08, 1.1], ["Ru", 9.49, -10.11, 5.44], ["Ru", 9.53, -10.17, 9.83], ["Ru", -0.02, -10.97, 3.32], ["Ru", 9.47, -8.59, -1.03], ["Ru", 8.18, -7.8, 1.2], ["Ru", 9.53, -8.56, 3.31], ["Ru", 8.16, -7.81, 5.45], ["Ru", 9.54, -8.57, 7.63], ["Ru", 8.22, -7.86, 9.78], ["Ru", -1.35, -8.65, 3.27], ["Ru", 1.3, -14.95, 5.45], ["Ru", 8.19, -6.24, -0.99], ["Ru", 6.81, -5.49, 1.02], ["Ru", 8.27, -6.27, 3.28], ["Ru", 6.93, -5.49, 5.46], ["Ru", 8.27, -6.29, 7.64], ["Ru", 6.95, -5.59, 9.85], ["Ru", 8.23, -6.31, 11.98], ["Ru", 12.36, -15.0, 5.43], ["Ru", 2.75, -15.76, -1.13], ["Ru", 5.42, -3.17, 0.98], ["Ru", 5.4, -3.28, 5.41], ["Ru", 6.93, -3.89, 7.52], ["Ru", 12.37, -13.45, 3.31], ["Ru", -1.41, -10.21, 9.7], ["Ru", 5.33, -1.57, 3.12], ["Ru", 9.46, -10.33, -3.36], ["Ru", 12.38, -10.15, 5.4], ["Ru", 2.75, -11.1, -1.19], ["Ru", 10.87, -7.85, 1.2], ["Ru", 12.29, -8.58, 3.26], ["Ru", 10.93, -7.86, 5.44], ["Ru", 1.37, -8.58, -1.08], ["Ru", 9.57, -5.48, 1.12], ["Ru", 10.92, -6.27, 3.26], ["Ru", 9.59, -5.48, 5.42], ["Ru", 10.89, -6.32, 7.6], ["Ru", 9.58, -5.49, 9.78], ["Ru", -0.02, -6.32, 3.25], ["Ru", 2.77, -12.57, 9.73], ["Ru", 9.64, -3.93, 3.24], ["Ru", 8.32, -3.18, 5.5], ["Ru", 9.54, -3.93, 7.65], ["Ru", 8.27, -3.11, 9.8], ["Ru", -1.37, -3.95, 3.28], ["Ru", 8.23, -1.57, 7.65], ["Ru", 12.32, -10.23, 1.17], ["Ru", 13.72, -11.06, 3.25], ["Ru", 5.49, -17.39, 5.39], ["Ru", 13.68, -7.85, 1.17], ["Ru", 4.02, -8.69, -5.42], ["Ru", 6.84, -14.94, 9.83], ["Ru", 13.68, -6.29, 3.28], ["Ru", 12.3, -5.52, 5.36], ["Ru", 2.74, -6.31, -1.13], ["Ru", 10.93, -3.12, 5.35], ["Ru", 4.2, -10.25, 14.12], ["Ru", 10.9, -1.53, 7.6], ["Ru", 15.02, -10.22, 1.1], ["Ru", 5.4, -11.09, -5.46], ["Hf", 0.05, -12.62, 1.2], ["Hf", 4.09, -14.98, 5.39], ["Hf", 5.66, -12.61, 5.46], ["Hf", 4.1, -10.29, 0.9], ["Hf", 4.08, -10.24, 5.55], ["Hf", 3.99, -8.69, 3.23], ["Hf", 2.75, -7.87, 9.77], ["Hf", 8.21, -17.31, 5.21], ["Hf", 6.68, -8.71, -0.95], ["Hf", 5.49, -6.24, 3.32], ["Hf", 5.47, -6.26, 7.6], ["Hf", 9.63, -14.85, 5.46], ["Hf", 8.14, -12.57, 1.02], ["Hf", 6.73, -8.71, -5.6], ["Hf", 10.89, -10.97, 3.36], ["Hf", 10.92, -10.95, 7.48], ["Hf", 8.16, -8.0, -3.28], ["Hf", 6.92, -3.75, 3.25], ["Hf", 11.06, -12.84, 1.07], ["Hf", 10.72, -11.07, -1.06], ["Hf", 6.79, -0.99, 5.25], ["Hf", 12.28, -8.58, -0.95], ["Hf", 1.36, -3.93, -1.11]]}, "run_times": ["relaxations with the learned potential PET-MAD, and not DFT, 4 runs (192 atoms): 36 to 55 s each on 4 vCPUs (AMD EPYC).", "PBEsol relaxation, in VASP, 4 runs (192 atoms): 1,174 to 3,960 s each on 32 vCPUs (AMD EPYC, Intel Xeon).", "r²SCAN single point with optical matrix elements, in VASP, 6 runs (192 atoms): 1,785 to 8,055 s each on 32 vCPUs (AMD EPYC, Intel Xeon).", "PBEsol single point with optical matrix elements, in VASP, 6 runs (192 atoms): 1,512 to 5,765 s each on 32 vCPUs (AMD EPYC).", "LDA single point with optical matrix elements, in VASP, 6 runs (192 atoms): 1,938 to 4,267 s each on 32 vCPUs (AMD EPYC, Intel Xeon)."]}